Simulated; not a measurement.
{"formula": "Al5Sb3Se3", "space_group": "Pmm2", "property": "effective masses", "method": {"name": "r²SCAN+rVV10 without spin–orbit coupling or phonons, as the bare bands' conductivity masses, averaged over each edge's carriers at 300 K", "program": "The DFT code and BoltzTraP2 26.3.1", "known_error": "In our tests against HSE06 with spin–orbit coupling, r²SCAN's mean masses were 8% off for the electrons of 12 semiconductors and 13% off for the holes of nine, which were mostly too light."}, "notes": ["A carrier's mass is the harmonic mean over directions.", "The distance to the next band is the least at one k-point, among the states within 0.1 eV of the edge.", "Spin–orbit coupling on its heavy atoms can change the masses markedly.", "Values are capped at 50 mₑ. A heavier mass is only rough, and the interpolation's noise can make it far too light.", "The remaining notes are on the crystal's structure and ground state.", "Without spin–orbit coupling, a narrow gap in r²SCAN+rVV10 of a compound of Sb, Te, Hg or Tl can be too wide as well as too narrow."], "values": {"electron_mass_mₑ": 0.29, "electron_masses_by_direction_mₑ": {"along a": 0.18, "along c": 0.36, "along b": 0.49}, "electron_density_of_states_mass_mₑ": 0.29, "effective_density_of_conduction_states_at_300_K_per_cm3": 4e+18, "conduction_bottom_at": "Γ", "distance_to_the_next_conduction_band_eV": 0.41, "hole_mass_mₑ": 0.31, "hole_masses_by_direction_mₑ": {"along a": 0.12, "along c": 0.61, "along b": "over 50"}, "hole_density_of_states_mass_mₑ": 0.94, "effective_density_of_valence_states_at_300_K_per_cm3": 2.3e+19, "valence_top_at": "Γ", "distance_to_the_next_valence_band_eV": 0.56}, "structure": {"cell": {"a": 4.148, "b": 12.417, "c": 5.975}, "sites": [["Al", "1a", 0, 0, 0], ["Al", "2g", 0, 0.3501, 0.0463], ["Al", "2h", 0.5, 0.1816, 0.5038], ["Sb", "1c", 0.5, 0, 0.2687], ["Sb", "2g", 0, 0.1823, 0.7712], ["Se", "1b", 0, 0.5, 0.8143], ["Se", "2h", 0.5, 0.3457, 0.284]], "relaxed_in": "r²SCAN+rVV10", "starting_structure": "a calculated one from the Alexandria database"}, "ground_state": {"method": "r²SCAN+rVV10", "program": "dft", "energy_above_hull_meV_per_atom": 48, "magnetic_order": "none"}, "notes_on_the_results": {"notes": ["Holes, whose edge lies at Γ: 0.12 mₑ along a, 0.61 along c and 640 along b, with a harmonic mean of 0.31. Their density-of-states mass, with all bands and valleys, is 0.94 mₑ. At the edge's own wavevector, the next band lies 0.67 eV lower. Among the states within 0.1 eV of the edge, that vertical distance falls to about 0.56 eV."]}, "run_times": {"this_property": ["r²SCAN+rVV10 single point with band energies, 6 runs (11 atoms, 32 k-points): from 9 s (bands at 42 k-points) to 24 s (bands at 320 k-points) on 16 vCPUs (AMD EPYC), summing to 1.7 min.", "r²SCAN+rVV10 single point with band energies (11 atoms, 32 k-points, bands at 1 k-point): 12 s on 4 vCPUs (AMD EPYC).", "BoltzTraP2, band interpolation and Boltzmann transport (11 atoms, 3 bands, 530 irreducible k-points): 14 s on 4 vCPUs (AMD EPYC).", "Together these used 29 vCPU-minutes."]}}